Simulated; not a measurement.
{"formula": "Ba4SbAsO", "space_group": "I4mm", "property": "band gap", "method": {"name": "HSE06, without phonons or spin–orbit coupling, but for the values that name the coupling", "program": "dft", "known_error": "In our tests on 150 semiconductors to which it gave 1 to 4 eV, HSE06 missed the measured gap by 0.3 eV on average, and was up to about 1 eV too narrow in ionic ones."}, "notes": ["The change that spin–orbit coupling makes to the gap is from HSE06 made self-consistent with it.", "In our tests on 16 gaps under 4 eV, HSE06 with the coupling was 0.2 eV narrower than measured on average, and it can be 1 eV narrower in an ionic crystal.", "Coordinates of k are in the reciprocal axes of the conventional cell."], "values": {"band_gap_eV": 1.2, "gap_type": "direct", "valence_top_at": "zone-boundary point k = (0, 0, 1)", "conduction_bottom_at": "zone-boundary point k = (0, 0, 1)", "least_direct_gap_eV": 1.2, "band_gap_with_spin_orbit_eV": 1.04, "least_direct_gap_with_spin_orbit_eV": 1.04}, "structure": {"cell": {"a": 5.152, "c": 18.189}, "sites": [["Ba", "2a", 0, 0, 0], ["Ba", "2a", 0, 0, 0.3555], ["Ba", "4b", 0, 0.5, 0.163], ["Sb", "2a", 0, 0, 0.8051], ["As", "2a", 0, 0, 0.5342], ["O", "2a", 0, 0, 0.1422]], "relaxed_in": "r²SCAN+rVV10", "starting_structure": "a calculated one from the Open Quantum Materials Database"}, "ground_state": {"method": "r²SCAN+rVV10", "program": "dft", "energy_above_hull_meV_per_atom": 0, "band_gap_eV": 0.92, "band_gap_with_spin_orbit_eV": 0.78, "magnetic_order": "none"}, "run_times": {"this_property": ["HSE06 single point with band energies, 2 runs (7 atoms, bands at 1 k-point): 12 s (25 k-points) and 23 s (64 k-points) on 16 vCPUs (AMD EPYC).", "HSE06+SOC single point with band energies (7 atoms, 25 k-points, bands at 1 k-point): 94 s on 16 vCPUs (AMD EPYC).", "Together these used 34 vCPU-minutes."]}}